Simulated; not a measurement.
{"property": "core-level binding energies and their shifts (XPS)", "surface": "bare Ir(111)", "species": "AlMe2Cl (chlorodimethylaluminium), adsorbed whole. Its Al is bonded to 3 Ir of the surface; 1 of its C is bonded to 1 Ir of the surface; its Cl is bonded to 1 Ir of the surface.", "structure_from": "r²SCAN+rVV10 in our DFT code relaxed it, after a search with a learned potential. It's the lowest structure found in which the adsorbate stays whole, and its reactions, which may lead lower, weren't searched for. In that functional it lies at -2.44 eV from the clean slab and the free adsorbate.", "series": ["Core levels after adsorption of the methylaluminium chlorides on bare Ir(111), changing the number of Cl", "Core levels after adsorption of compounds of Al on bare Ir(111), changing the ligands", "Core levels after adsorption of AlMe2Cl on the close-packed faces of bare metals, changing the metal"], "slab": "The slab was cut from the bulk crystal, with 4 atomic layers. The lowest 2 are held at the bulk's places. Here its cell has 64 Ir, Al, 2 C, 6 H and Cl in all, on 1.02 nm², which makes 0.98 of the added species per nm².", "definition": "A binding energy is the energy that takes one electron out of that atom's core shell, with the other electrons relaxed and the nuclei held, as in the main line of an X-ray photoelectron spectrum (XPS). It counts from the Fermi level. For a shift from a gas, the clean face's work function is added. A shift is this line less the other, so that a positive one is a higher binding energy. Its initial-state part is the change in the depth of the shell's Kohn–Sham level without a hole, and its final-state part is the rest, which is negative where the hole is better screened. Satellites, multiplets and vibrations are left out.", "method": "Plane-wave PAW DFT in VASP 6.6.1, in r²SCAN, RPBE and PBEsol, all on that one structure, with a cutoff of 450 eV, real-space projectors, Gaussian smearing of 0.15 eV, a shifted 3×3 mesh, and the Coulomb kernel cut off across the vacuum. The PAW files are Ir, Al_GW, C, H and Cl_GW. Each energy is the difference of two self-consistent total energies, with and without the hole (ΔSCF). The hole is spherical and has no spin, and the rest of the core is frozen. The runs have no spin. The electron goes to the Fermi level. Our own classical correction, for a charge and its mirror image with the calculated dipole, takes out the repulsion of the hole's periodic images. Charges are Bader's, from critic2, and count the hole's own. They're only a rough guide to a shift, since a hole makes its atom's basin swell, and the border between two atoms of one element moves easily. So a species' gain of Bader electrons overstates what the hole draws from the slab, most of all where its atom is bonded to the surface. A bond here is a distance within about 0.4 Å of the sum of two covalent radii.", "scale": "The calculation gives only differences, so each functional is made to match one measured line of each element, which no shift depends on: Al 2p3/2 at 72.7 eV from the Fermi level in aluminium (as given by Preobrajenski et al., 2021); Cl 2p3/2 at 207.39 eV in HCl gas (as given by Beach, 1985); C 1s at 290.84 eV in CH4 gas (as given by Wang and Chong, 2025); Ir 4f7/2 at 60.8 eV from the Fermi level in iridium (as given by the X-Ray Data Booklet).", "known_errors": "Our lab check was on faces of metals, clean and with atoms or small molecules. r²SCAN missed 19 measured shifts of the substrate's own top atoms by 0.07 eV on average, or 20% of their mean size (RPBE by 0.06 eV and PBEsol by 0.06 eV), and by 0.1 at most, and had the right sign in 15 of the 15 of 0.2 eV or more. It missed 34 binding energies by 0.20 eV on average, or 0.05% (RPBE by 0.26 eV and PBEsol by 0.27 eV), and by 0.7 at most. In a change of those from one species or surface to another it missed by 0.29 eV, or 23% of the changes' mean size. That met our own marks. It had no case like this one, with such a species on this sort of substrate, so these values' errors may be larger. The scale of Al is set in a metallic crystal, and carries over to other materials less well. On such scales r²SCAN's binding energies of gases were off from measurements by -0.1 to +0.1 eV for Sn, -1.2 to -0.3 eV for Ti, -1.1 to -0.3 eV for Cr, +0.3 to +0.4 eV for Fe and +0.2 to +0.9 eV for Co (at most 0.3%), and no other element was tested. A distance between such a line and another element's has that error too, and shifts between like compounds should be surer. On the molecules by which we chose the PAW files, r²SCAN's shifts differed on average from those of all-electron PySCF, whose whole core relaxes, by 0.15 eV for Al (6%; 6 molecules; 0.09 eV in the final-state part alone), 0.09 eV for Cl (3%; 7 molecules; 0.03 eV in the final-state part alone) and 0.05 eV for C (1%; 10 molecules; 0.03 eV in the final-state part alone). No all-electron calculation has tested the frozen core of Ir. In tests on Al, Cu or Ru, a line moved by 0.02 eV on average and 0.07 at most with the holes twice as far apart, at the same coverage (6 holes, in PBEsol); by 0.01 eV on average and 0.02 at most with a finer k-mesh (6 holes, in PBEsol); by 0.04 eV on average and 0.14 at most with a cutoff of 600 eV and exact projectors (6 holes, in r²SCAN). At the top of a tall species the holes' distance moved one by 0.11 eV. No thicker slab of a metal was tested. No shift of a surface species from a free molecule was checked against measurements, and such a one also has the error of the face's vacuum level. The lines are for this coverage, and include the field of the species in the other cells. In three PBEsol tests outside metals, a quarter of the coverage moved a line by 0.14 to 0.37 eV, or 14 to 27% of the species' change to the vacuum level. A line also depends on its structure: bonds 0.02 Å shorter moved one molecule's Hf 4f by 0.22 eV.", "doubts_on_the_structure": ["It counts as whole, but has 1 Al–C bond stretched by over 18%, and so has gone part of the way to a reaction."], "substrate": {"about": "Its own lines are of a hole in a supercell of 64 atoms of the bulk crystal, at the slab's calculated lattice. The scales' crystals have lattices of their own, so even a pure metal's line can differ a little from the one that sets its scale.", "binding_energy_eV": {"Ir 4f7/2": {"r²SCAN": 60.81, "RPBE": 60.81, "PBEsol": 60.81}}, "clean_face's_work_function_eV": {"r²SCAN": 5.56, "RPBE": 5.35, "PBEsol": 5.64}, "work_function_with_the_species_in_r²SCAN_eV": 5.08}, "lines": [{"line": "Al 2p3/2", "atom": "Al1", "which_is": "Al in AlMe2Cl, bonded to 2 C and Cl, and to 3 Ir of the surface", "atoms_like_it_with_itself": 1, "bond_lengths_ang": {"C": [1.94, 2.3], "Cl": [2.27], "surface Ir": [2.46, 2.56, 2.94]}, "height_over_the_clean_face's_outermost_heavy_atom_ang": 2.1, "binding_energy_eV": {"r²SCAN": 72.93, "RPBE": 72.94, "PBEsol": 72.87}, "shifts": [{"from": "free AlMe2Cl's Al bonded to 2 C and Cl", "eV": {"r²SCAN": -1.97, "RPBE": -2.04, "PBEsol": -1.86}, "initial-state_part_in_r²SCAN_eV": 0.91, "final-state_part_in_r²SCAN_eV": -2.88}], "in_r²SCAN": {"bader_charge_without_and_with_the_hole_e": [2.23, 1.82], "species'_gain_of_bader_electrons_with_the_hole": 1.15, "correction_for_the_hole's_images_already_included_eV": -0.02}}, {"line": "Cl 2p3/2", "atom": "Cl2", "which_is": "Cl in AlMe2Cl, bonded to Al, and to Ir of the surface", "atoms_like_it_with_itself": 1, "bond_lengths_ang": {"Al": [2.27], "surface Ir": [2.48]}, "height_over_the_clean_face's_outermost_heavy_atom_ang": 2.5, "binding_energy_eV": {"r²SCAN": 198.47, "RPBE": 198.52, "PBEsol": 198.53}, "shifts": [{"from": "free AlMe2Cl's Cl bonded to Al", "eV": {"r²SCAN": -1.32, "RPBE": -1.41, "PBEsol": -1.2}, "initial-state_part_in_r²SCAN_eV": 1.71, "final-state_part_in_r²SCAN_eV": -3.03}], "in_r²SCAN": {"bader_charge_without_and_with_the_hole_e": [-0.65, -0.07], "species'_gain_of_bader_electrons_with_the_hole": 0.51, "correction_for_the_hole's_images_already_included_eV": -0.03}}, {"line": "C 1s", "atom": "C3", "which_is": "C in AlMe2Cl, bonded to 3 H and Al, and to Ir of the surface", "atoms_like_it_with_itself": 1, "bond_lengths_ang": {"H": [1.09, 1.1, 1.11], "Al": [2.3], "surface Ir": [2.17]}, "height_over_the_clean_face's_outermost_heavy_atom_ang": 2.3, "binding_energy_eV": {"r²SCAN": 283.56, "RPBE": 283.64, "PBEsol": 283.65}, "shifts": [{"from": "free AlMe2Cl's C bonded to 3 H and Al", "eV": {"r²SCAN": -0.78, "RPBE": -0.89, "PBEsol": -0.7}, "initial-state_part_in_r²SCAN_eV": 2.21, "final-state_part_in_r²SCAN_eV": -2.99}], "in_r²SCAN": {"bader_charge_without_and_with_the_hole_e": [-0.38, -1.22], "species'_gain_of_bader_electrons_with_the_hole": 0.68, "correction_for_the_hole's_images_already_included_eV": -0.02}}, {"line": "C 1s", "atom": "C4", "which_is": "C in AlMe2Cl, bonded to 3 H and Al", "atoms_like_it_with_itself": 1, "bond_lengths_ang": {"H": [1.09, 1.09, 1.09], "Al": [1.94]}, "height_over_the_clean_face's_outermost_heavy_atom_ang": 3.7, "binding_energy_eV": {"r²SCAN": 282.84, "RPBE": 282.98, "PBEsol": 282.96}, "shifts": [{"from": "free AlMe2Cl's C bonded to 3 H and Al", "eV": {"r²SCAN": -1.5, "RPBE": -1.55, "PBEsol": -1.39}, "initial-state_part_in_r²SCAN_eV": 0.42, "final-state_part_in_r²SCAN_eV": -1.92}], "in_r²SCAN": {"bader_charge_without_and_with_the_hole_e": [-0.73, -1.37], "species'_gain_of_bader_electrons_with_the_hole": 0.45, "correction_for_the_hole's_images_already_included_eV": -0.19}}, {"line": "Ir 4f7/2", "atom": "Ir5", "which_is": "surface Ir bonded to 9 Ir, and to C and Al of the species", "atoms_like_it_with_itself": 1, "bond_lengths_ang": {"Ir": "2.70 to 2.84", "species C": [2.17], "species Al": [2.56]}, "height_over_the_clean_face's_outermost_heavy_atom_ang": 0.2, "binding_energy_eV": {"r²SCAN": 60.55, "RPBE": 60.54, "PBEsol": 60.53}, "shifts": [{"from": "the substrate's own line", "eV": {"r²SCAN": -0.26, "RPBE": -0.27, "PBEsol": -0.28}, "initial-state_part_in_r²SCAN_eV": -0.45, "final-state_part_in_r²SCAN_eV": 0.19}], "in_r²SCAN": {"bader_charge_without_and_with_the_hole_e": [-0.21, -0.33], "correction_for_the_hole's_images_already_included_eV": 0.0}}, {"line": "Ir 4f7/2", "atom": "Ir6", "which_is": "surface Ir bonded to 9 Ir, and to Cl and Al of the species", "atoms_like_it_with_itself": 1, "bond_lengths_ang": {"Ir": "2.70 to 2.81", "species Cl": [2.48], "species Al": [2.94]}, "height_over_the_clean_face's_outermost_heavy_atom_ang": 0.1, "binding_energy_eV": {"r²SCAN": 60.58, "RPBE": 60.57, "PBEsol": 60.58}, "shifts": [{"from": "the substrate's own line", "eV": {"r²SCAN": -0.23, "RPBE": -0.24, "PBEsol": -0.22}, "initial-state_part_in_r²SCAN_eV": -0.25, "final-state_part_in_r²SCAN_eV": 0.02}], "in_r²SCAN": {"bader_charge_without_and_with_the_hole_e": [0.03, -0.12], "correction_for_the_hole's_images_already_included_eV": 0.0}}, {"line": "Ir 4f7/2", "atom": "Ir7", "which_is": "surface Ir bonded to 9 Ir, and to Al of the species", "atoms_like_it_with_itself": 1, "bond_lengths_ang": {"Ir": "2.65 to 2.82", "species Al": [2.46]}, "height_over_the_clean_face's_outermost_heavy_atom_ang": 0.0, "binding_energy_eV": {"r²SCAN": 60.29, "RPBE": 60.3, "PBEsol": 60.3}, "shifts": [{"from": "the substrate's own line", "eV": {"r²SCAN": -0.52, "RPBE": -0.51, "PBEsol": -0.51}, "initial-state_part_in_r²SCAN_eV": -0.61, "final-state_part_in_r²SCAN_eV": 0.09}], "in_r²SCAN": {"bader_charge_without_and_with_the_hole_e": [-0.54, -0.64], "correction_for_the_hole's_images_already_included_eV": 0.0}}], "agreement_of_the_functionals": {"shifts_whose_sign_they_agree_on": 7, "shifts_whose_sign_they_disagree_on": 0, "their_mean_span": "0.11 eV, or 12% of the shifts' mean size"}, "clean_face's_top_atoms'_binding_energies_in_r²SCAN_eV": ["Ir bonded to 9 Ir, 0.0 Å deep: 60.34", "Ir bonded to 12 Ir, 2.2 Å deep: 60.96"], "structure": {"about": "In Å, with z along the outward normal. The atoms with lines are numbered, and the rest of the species and the slab's nearest atoms follow.", "cell_ang": [[10.844, 0.0, 0.0], [-5.422, 9.391, 0.0], [0.0, 0.0, 22.0]], "atoms": ["Al1 0.00 0.00 0.00", "Cl2 1.87 -1.21 0.40", "C3 -1.53 -1.71 0.14", "C4 -0.51 1.02 1.58", "Ir5 -1.12 -1.25 -1.94", "Ir6 1.69 -1.23 -2.07", "Ir7 0.30 1.19 -2.13", "H -1.94 -2.73 0.13", "H -2.29 -1.07 0.59", "H -0.69 -1.83 0.85", "H -1.51 1.43 1.45", "H 0.18 1.86 1.71", "H -0.49 0.41 2.49", "Ir -2.43 -3.59 -2.17", "Ir 1.64 3.48 -2.16", "Ir -1.06 3.49 -2.16", "Ir 0.29 -0.43 -4.27", "Ir -1.07 1.91 -4.34", "Ir 1.65 1.91 -4.34", "Ir 1.64 -2.76 -4.30", "Ir 3.01 -3.58 -2.16", "Ir 4.38 -1.22 -2.17", "Ir -3.80 -1.21 -2.17", "Ir 2.99 -0.43 -4.31", "Ir 3.02 1.16 -2.17", "Ir -2.43 1.16 -2.15", "Ir 0.30 -3.60 -2.16", "Ir -2.40 -0.44 -4.30", "Ir -1.05 -2.76 -4.31"]}, "run_times": ["the ground state of a slab in VASP, in PBEsol and then RPBE and then r²SCAN (74 atoms): 2,040 s on 16 vCPUs (AMD EPYC).", "a core hole of a slab in VASP, in PBEsol and then RPBE and then r²SCAN, 7 runs (74 atoms): 1,646 to 3,745 s each on 16 vCPUs (AMD EPYC, Intel Xeon)."]}